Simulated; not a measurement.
{"formula": "ZnAu2F8", "space_group": "P2_1/c", "property": "point defect", "of": {"defect": "interstitial Zn"}, "method": {"name": "r²SCAN supercell at one k-point, searched from several starting structures in PBEsol, corrected for its size, and set against HSE06's band edges", "program": "VASP 6.6.1, with our DFT code for the band edges and the permittivity, and pydefect 0.10.1 for the correction"}, "notes": ["Charges from +2 to −2 were calculated, in a supercell of 88 atoms whose images lie 11.0 Å apart. There, at one mean-value k-point, away from Γ, VASP relaxed twelve defect structures with PBEsol, and then, with r²SCAN, the best at each charge that the defect held. A relaxation stops, often at its first step in the second functional, once it is predicted to gain under 4 meV more in the first or 8 meV in the second, and that gain is counted. One that runs out of steps may have up to 50 meV left. The size correction (after Kumagai and Oba) uses a static permittivity of 4.1 to 6.7 by axis.", "The band edges are HSE06's, by our DFT code, 3.9 eV apart. Aligned by the mean electrostatic potential, HSE06's valence-band top lies 1.06 eV below r²SCAN's, and its conduction-band bottom 0.64 eV above r²SCAN's, whose gap is 2.21 eV with the supercell's settings. These values leave out spin–orbit coupling, which narrows the ground state's gap by 0.09 eV. Unless it is said below, a deep level stays put while those edges move, so its depth changes by that edge's shift.", "Each charge's spin was chosen at a k-point that splits degenerate levels, and in PBEsol unless another came close there, so a higher one may be the true one. Only its likeliest places were calculated, so a lower one may have been missed. Only the nearest neighbours are listed, so longer bonds may be left out.", "The remaining notes are on the crystal's structure and ground state.", "In our tests on compounds of Rh, Ir, Pd, Pt or Au with oxygen or a halogen, the gap in r²SCAN was typically 30 to 50% narrower than HSE06's, which may itself be too wide."], "caution": "Some of these results are doubtful; see the notes after them.", "structure": {"cell": {"a": 5.517, "b": 5.509, "c": 10.777, "beta": 109.73}, "sites": [["Zn", "2a", 0, 0, 0], ["Au", "4e", 0.3673, 0.2057, 0.3367], ["F", "4e", 0.0674, 0.1004, 0.1914], ["F", "4e", 0.1657, 0.2052, 0.4561], ["F", "4e", 0.329, 0.6902, 0.5199], ["F", "4e", 0.4357, 0.7006, 0.2783]], "relaxed_in": "r²SCAN", "starting_structure": "a measured one from the Crystallography Open Database"}, "values": {"stable_charges": null, "transition_levels": null, "formation_energy_with_fermi_level_at_valence_band_top_eV": null, "formation_energy_with_fermi_level_in_mid_gap_eV": null}, "ground_state": {"method": "r²SCAN", "program": "our DFT code", "energy_above_hull_meV_per_atom": 0, "magnetic_order": "none"}, "notes_on_the_results": {"notes": ["The defect's levels aren't settled, since at a charge of 0, −1 and −2 a run didn't finish or didn't settle.", "The study goes on without counting those runs of the defect, so none of the numbers below is settled. That leaves no calculated state at a charge of −1 and −2, though one there may be stable. It may lie far lower, so any formation energy below may be far too high, and any charge beyond those that were calculated is a guess. As the Fermi level rises through the gap, the defect's charge goes from +2 to +1, then 0. (+2/+1) lies 1.54 eV above the valence-band top and 2.38 eV below the conduction-band bottom. (+1/0) lies 2.40 eV above the valence-band top and 1.52 eV below the conduction-band bottom.", "At a charge of +2, it has 5 F at 1.97 to 2.23 Å. At a charge of +1, with one unpaired electron and 63% of the atoms' spin on one Au, it has 5 F at 1.95 to 2.08 Å. At a charge of 0, with two unpaired electrons and 62% of the atoms' spin on two Au, it has 6 F at 1.97 to 2.20 Å.", "Formation energy, not settled: 2.21 eV with the Fermi level in mid-gap (−1.30 eV at the valence-band top and 2.64 eV at the conduction-band bottom), under the conditions of growth that favour the defect most, with a chemical potential, counted from the element at 0 K, of −4.56 eV for Zn, in equilibrium with elemental Au and solid ZnF₂ from the Materials Project. Under the conditions that favour it least, it costs 1.44 eV more. Where the energy is below zero, the defect would form until it had moved the Fermi level.", "At a charge of +2 the defect can capture an electron from the conduction-band bottom, which frees 2.38 eV. Its luminescence isn't settled, since its levels aren't, so these numbers are only for information. The atoms then move, by 3.9 amu^½ Å in mass-weighted distance, and give 0.83 eV to phonons, so the emission peaks at 1.54 eV. Of that relaxation, 0.25 eV is the correction for the cell's size, mostly for the ions' polarisation beyond it. The motion and its forces are only those within the cell. By the forces that set off that motion, the phonons' mean energy is 34 meV, and so the Huang–Rhys factor is 25. That makes the band 0.40 eV wide at half its height in the cold, and 0.52 eV at 300 K. The two states' parabolas cross 0.71 eV up, which is the classical barrier to capture without light. Any error in HSE06's gap passes into these energies.", "At a charge of 0 at least one starting structure didn't settle, or rearranged the whole cell, and is left out.", "The remaining notes are on the crystal's structure and ground state.", "Learned potentials relaxed some other structures of this formula and put them higher, and DFT didn't calculate them, so one may still be lower."], "on_the_method": {"known_error": "This sort of defect wasn't checked systematically, but donors' levels deeper than 0.1 eV were 0.4 eV from measured ones on average, and anion vacancies' 0.6 eV; formation energies were 0.5 eV off for Schottky and Frenkel pairs, nearly all in halides, and a like calculation of neutral oxygen vacancies was 0.8 eV off."}}, "run_times": {"this_property": ["Our DFT code, r²SCAN single point (22 atoms, 36 k-points): 16 s on 4 vCPUs (AMD EPYC).", "Our DFT code, HSE06 single point with band energies (22 atoms, 32 k-points, bands at 1 k-point): 2.0 min on 16 vCPUs (AMD EPYC).", "Our DFT code, r²SCAN single point with band energies (22 atoms, 72 k-points, bands at 4 k-points): 27 s on 4 vCPUs (AMD EPYC).", "Our DFT code, r²SCAN DFPT Γ-point phonons, permittivity and Born charges with their ground state (22 atoms, 48 k-points, further k-points of its own for the field's response): 1.8 min on 16 vCPUs (AMD EPYC).", "pydefect, finite-size charge corrections, 14 runs: 2 to 3 s each on 4 vCPUs, summing to 32 s.", "Its runs, timed or not, include those on the perfect crystal, and any on an element, but not those behind its hull of competing phases."]}}